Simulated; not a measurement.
{"formula": "LaSc2S3", "space_group": "P-3m1", "property": "orbital make-up of the electronic states", "method": {"name": "r²SCAN, with Löwdin's projections of the states", "program": "our DFT code", "known_error": "In our tests on 61 crystals, our DFT code and VASP agreed within 0.05 eV on a centre and 1 point on a share nine times in ten, but another choice of orbitals often changes a share by 10 to 60% of itself, and typically moves a centre by 0.1 eV, or by 0.3 for an early metal's d and 0.7 for a metal's p."}, "notes": ["Our DFT code projects the states on free atoms' orbitals, made orthogonal by Löwdin's method, and our own script averages over energy, so counts and shares are approximate.", "A shell's centre is the mean energy of the middle 80% of its filled states, over all its element's atoms, and its marks are the means around their 10% and 90% points. Its count includes its share of the bonds, so a formally empty shell has one too.", "Energies are from the Fermi level, and states are counted down to −12 eV, or −17 for La 5d, Sc 3d and S 3p. A shell may have gaps between its marks, so its centre is a mean and needn't be a level. Weight in a distant band can pull a mark far out, and the centre too.", "Densities of states are of both spins, and are converged to about 5%, except beside narrow peaks and in dips. Those at the Fermi level are averaged over about 0.1 eV, so beside a steep edge they take in its tail.", "The rest of the states lies in shells that aren't named, such as most elements' outer s, or in no orbital, as between the atoms. Most metals' empty p shells aren't projected on, so their neighbours' counts and shares take in part of that weight.", "The d shells of La and Sc are wide enough to take in part of the neighbours' states, so their weight in the filled states and at the Fermi level can be too high.", "The f shell of La is empty in the free atom, so its count is mixed in from other states, and its weight in the filled states and at the Fermi level depends much on the projection."], "values": {"filled_shells": {"La 5d": {"electrons_per_atom": 2.2, "centre_eV": null, "lower_mark_eV": null, "upper_mark_eV": -0.3}, "La 4f": {"electrons_per_atom": 0.2, "centre_eV": -2.38, "lower_mark_eV": -5.4, "upper_mark_eV": -0.1}, "Sc 3d": {"electrons_per_atom": 1.9, "centre_eV": -3.64, "lower_mark_eV": null, "upper_mark_eV": -0.2}, "S 3p": {"electrons_per_atom": 4.7, "centre_eV": -5.21, "lower_mark_eV": -6.6, "upper_mark_eV": -4.2}}, "states_at_the_fermi_level_per_eV_per_atom": 0.55, "mean_states_per_eV_per_atom_in_ranges_from_the_fermi_level": {"−1.5 to 0 eV": 0.3, "−0.3 to 0 eV": 0.44, "0 to 0.3 eV": 0.57, "0 to 1.5 eV": 0.97}, "shares_at_the_fermi_level_percent": {"Sc 3d": 59, "La 5d": 22, "La 4f": 6, "S 3p": 6, "the rest": 7}, "states_at_the_fermi_level_per_eV_per_atom_of_its_element": {"La 5d": 0.73, "La 4f": 0.2, "Sc 3d": 0.97, "S 3p": 0.064}}, "structure": {"cell": {"a": 3.785, "c": 9.709}, "sites": [["La", "1a", 0, 0, 0], ["Sc", "2d", "1/3", "2/3", 0.344], ["S", "1b", 0, 0, 0.5], ["S", "2d", "1/3", "2/3", 0.7997]], "relaxed_in": "r²SCAN", "starting_structure": "a calculated one from the Open Quantum Materials Database"}, "ground_state": {"method": "r²SCAN", "program": "our DFT code", "energy_above_hull_meV_per_atom": 40, "magnetic_order": "none"}, "notes_on_the_results": {"notes": ["Part of La 5d lies far down, among the s bands, which pull its lower mark down to −10.3 eV, and can pull its centre too, which comes out at −3.30 eV, so neither is given as a value.", "Part of Sc 3d lies far down, among the s bands, which pull its lower mark down to −9.6 eV, so that isn't given as a value.", "Within 1.5 eV of the Fermi level the density of states, per eV and atom and averaged over about 0.1 eV, is highest (1.83) at the upper end of that range. Within 1.5 eV of the Fermi level it is lowest (0.14) at the lower end of that range."]}, "run_times": {"this_property": ["Our DFT code, r²SCAN single point with density of states (6 atoms, 484 k-points, 2,800-point k-mesh for the density of states): 8 s on 16 vCPUs (AMD EPYC)."]}}